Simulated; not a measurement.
{"material": "amorphous SiO₂/largely crystalline HfO₂ with an oxide layer of 75% Ho and 25% Ba", "family": "dipole layers between amorphous silica and largely crystalline hafnia", "design": {"dopant": "Ba", "codopant": "Ho", "share": 75}, "added_cations_1e14_per_cm2": {"Ba": 1.81, "Ho": 5.44}, "method": "Learned potentials made this structure. NEP89 quenched the two films, and PET-MAD relaxed them, and then, with every mass set to 25 u, melted the middle of the stack at 5000 K, held it at 3200 K for 4.5 ps, cooled it to 1400 K in 9 ps and then to 100 K, and relaxed it. r²SCAN in our DFT code at 500 eV (PAW, Γ point, dipole correction) then relaxed it for up to 12 steps, towards 0.12 eV/Å. Atoms tagged 0 stayed where the potentials put them, and those tagged 2 moved as one body. The undoped stacks' and crystalline oxides' values were calculated beforehand in our DFT code, with the same PAW files. A threshold shift is the vacuum step of a blank, which is the same stack with a layer of HfO₂, less this stack's. The learned potential is poor for open 4f shells, so it melted Y in place of Ho, and only the DFT relaxation tells the two apart. There Ho is trivalent, with its 4f electrons held in the core, so their levels are left out of the gap.", "check_against_measurements": "This method missed its check: for six elements, differences between mean shifts were 0.32 V off, where 0.25 was allowed and predicting no change gives 0.44. That supports a large change's direction, and not its size. The other quantities are unchecked. No measured shift was compared for Ba. No measured shift was compared for Ho.", "limits": "There is no silicon channel, gate metal or fixed charge, and the layer was put at the interface by hand. The potentials have no explicit long-range electrostatics. PET-MAD's energies favour large dipoles more than r²SCAN's do, so it probably exaggerates differences between layers. The slab's free faces can set its gap. The melt's height is fixed by an assumed volume for each oxide, which the added thickness mostly repeats.", "note": "This is one small glass. Its step scatters from glass to glass by 0.6 to 1.2 V, depending on the layer, so only the mean of many is a prediction. A state's shares are as our DFT code divides it among the atoms, and another division would give other shares.", "caution": "Some of these results are doubtful; see the notes after them.", "zero_of_the_shifts": "The blank only adds HfO₂ to HfO₂, which should shift nothing, yet its vacuum step lies 0.26 ± 0.05 V from that of the stack with no layer, for an unknown cause. So the zero of these shifts is unsure by about that much, and those from the blank were mostly more negative than the measured ones.", "threshold_shift_of_all_cells_V": {"mean": -0.553, "standard_error": 0.078, "cells": 128, "mean_from_the_stack_with_no_layer": -0.289}, "r2SCAN": {"vacuum_step_hafnia_less_silica_eV": -0.3, "slab_gap_eV": 3.95, "highest_filled_state_shares": {"Si": 0.0, "O": 0.94, "Hf": 0.03, "Ho": 0.03, "Ba": 0.0}, "lowest_empty_state_shares": {"Si": 0.22, "O": 0.69, "Hf": 0.03, "Ho": 0.04, "Ba": 0.03}, "threshold_shift_V": -1.484, "largest_force_left_eV_per_angstrom": 0.115, "dopants": {"Ba": {"effective_coordination_number": 6.5, "oxygen_bond_angstrom": 2.811, "share_of_its_oxygens_on_Si": 0.92, "share_of_its_oxygens_on_Hf": 0.15}, "Ho": {"effective_coordination_number": 4.87, "oxygen_bond_angstrom": 2.218, "share_of_its_oxygens_on_Si": 0.42, "share_of_its_oxygens_on_Hf": 0.58}}, "Si_O_Si_bridges": 42, "oxygens_on_one_Si": 12, "O_O_bonds": 0}, "structure_from_the_learned_potentials": {"cell_angstrom": [10.5, 10.5, 30.0], "elements": "Si Si Si O O Si O Si O O O O O Si O Si O Si O O O Si O O Si O O O O O Si Si Si O Si Si O Si O O O O Si O Si O O O O O Si Si O O O Si Si O O O Si O O Si O O O O O O O O O O Hf O Hf Hf Hf O O Hf O O O O O O Hf Hf O Hf Hf O O Hf Hf O O Hf Hf Hf O O O Hf O Hf O Hf Hf O O O O O Hf O O Hf O O O O O O O O O O Hf O O O O O Hf O O Hf O O O Hf O O O Ho O Ho Ho Ba Ho Ho O O O O O Ho Ba O O", "tags": "0111111110000101010111011111001000110011111001111100000000010000100101112111222211211221122121221212212121112212111211221111212112112221212222211111111111111111111", "positions_angstrom": [[6.223, 4.49, 6.867], [6.336, 4.216, 9.977], [8.578, 2.486, 11.054], [4.464, 6.635, 10.354], [9.989, 0.405, 13.978], [1.125, 5.747, 11.076], [0.828, 5.165, 9.588], [0.058, 9.401, 13.565], [0.055, 5.487, 12.208], [4.187, 0.811, 6.217], [7.568, 8.087, 6.319], [6.368, 3.982, 8.395], [7.666, 4.291, 6.12], [6.294, 9.176, 12.224], [9.73, 7.758, 7.8], [6.628, 5.46, 16.206], [4.166, 2.169, 8.411], [9.235, 4.002, 16.229], [9.373, 4.705, 8.054], [8.835, 2.179, 12.613], [3.18, 0.997, 13.151], [3.614, 0.162, 11.905], [4.89, 8.663, 6.672], [1.64, 9.215, 13.892], [8.722, 1.46, 14.142], [6.931, 5.711, 10.178], [6.55, 7.812, 11.381], [6.895, 10.287, 11.211], [3.679, 10.112, 8.51], [10.27, 10.38, 7.527], [7.446, 0.077, 9.703], [9.988, 9.17, 8.541], [6.169, 7.696, 7.128], [6.127, 0.39, 8.692], [6.033, 7.047, 10.082], [4.088, 5.333, 11.328], [9.416, 6.224, 5.77], [9.2, 7.764, 6.265], [9.826, 3.32, 10.449], [4.525, 5.696, 12.845], [6.853, 8.818, 13.642], [10.487, 9.244, 11.845], [1.205, 8.884, 10.804], [8.571, 9.499, 9.218], [10.389, 3.931, 9.066], [4.657, 9.414, 12.334], [8.387, 1.361, 9.925], [7.218, 3.338, 10.974], [1.636, 7.325, 11.093], [7.324, 0.884, 14.574], [9.216, 4.729, 6.424], [3.746, 9.859, 6.89], [6.428, 7.874, 8.751], [5.076, 3.48, 6.262], [2.205, 9.547, 6.35], [0.645, 10.102, 6.194], [0.906, 2.618, 6.525], [0.977, 9.071, 9.161], [0.717, 1.18, 5.722], [4.849, 4.106, 10.613], [3.995, 2.358, 6.791], [5.842, 6.102, 6.829], [2.51, 2.918, 6.399], [4.596, 0.791, 9.173], [4.381, 0.991, 10.739], [0.59, 2.769, 8.145], [10.373, 3.712, 5.848], [2.472, 9.784, 11.17], [10.183, 8.895, 5.499], [2.871, 6.101, 14.917], [7.721, 4.418, 16.99], [2.522, 4.962, 11.482], [9.79, 4.655, 22.679], [6.524, 0.829, 18.775], [7.911, 4.854, 19.223], [2.877, 6.173, 18.616], [1.041, 0.52, 22.972], [6.29, 8.429, 24.069], [2.786, 3.182, 24.071], [6.29, 9.902, 22.68], [4.509, 6.001, 20.744], [9.883, 1.727, 20.357], [6.29, 1.93, 22.486], [1.058, 0.712, 20.956], [3.321, 3.103, 14.942], [4.538, 1.886, 24.444], [1.04, 1.89, 24.444], [4.604, 1.1, 20.645], [6.529, 1.979, 20.347], [9.79, 3.184, 24.071], [2.791, 9.905, 22.685], [9.867, 7.382, 20.282], [6.287, 3.181, 24.071], [3.097, 8.761, 18.49], [1.04, 7.138, 24.445], [9.793, 8.433, 24.073], [4.592, 10.216, 18.838], [2.79, 1.933, 22.486], [4.701, 0.148, 16.859], [4.54, 0.519, 22.971], [4.538, 5.767, 22.964], [8.081, 9.834, 18.804], [6.293, 7.179, 22.482], [4.495, 8.655, 20.602], [8.036, 1.886, 24.442], [1.08, 9.712, 18.225], [6.362, 6.162, 18.844], [2.606, 1.965, 20.334], [8.041, 7.136, 24.438], [1.039, 5.772, 22.968], [6.238, 7.572, 20.338], [1.036, 4.333, 24.498], [7.22, 6.933, 16.082], [0.843, 3.098, 20.185], [3.198, 3.57, 19.201], [4.538, 4.327, 24.492], [4.301, 4.717, 14.759], [1.059, 6.046, 20.764], [9.796, 1.935, 22.488], [2.791, 8.431, 24.071], [9.187, 2.733, 15.131], [8.012, 5.964, 20.874], [9.608, 5.932, 18.802], [8.082, 0.678, 20.859], [8.038, 4.328, 24.494], [8.057, 8.496, 20.438], [9.792, 9.905, 22.684], [6.163, 8.837, 18.692], [9.868, 0.528, 18.777], [6.289, 4.652, 22.679], [2.797, 7.526, 20.299], [2.654, 0.649, 18.907], [4.541, 7.134, 24.438], [2.789, 7.182, 22.484], [9.801, 7.184, 22.485], [8.384, 3.128, 20.096], [8.039, 5.767, 22.967], [9.714, 8.52, 18.552], [2.787, 4.655, 22.682], [8.04, 0.517, 22.971], [4.542, 9.576, 24.496], [8.039, 9.577, 24.497], [1.042, 9.581, 24.501], [4.574, 4.99, 18.971], [4.088, 8.72, 15.151], [1.093, 8.55, 20.208], [5.019, 5.293, 16.763], [6.402, 9.658, 15.646], [1.425, 0.156, 16.558], [3.076, 0.468, 15.358], [3.072, 7.452, 16.741], [0.983, 3.634, 13.805], [9.44, 7.618, 16.458], [3.216, 7.802, 13.47], [6.028, 3.685, 19.433], [10.247, 3.684, 17.413], [9.614, 5.327, 15.383], [6.368, 4.795, 14.741], [1.069, 7.982, 16.933], [1.076, 4.729, 18.876], [8.218, 6.361, 13.225], [9.698, 8.255, 14.297], [8.143, 9.485, 16.831]]}, "structure_after_r2SCAN": {"cell_angstrom": [10.5, 10.5, 30.0], "elements": "Si Si Si O O Si O Si O O O O O Si O Si O Si O O O Si O O Si O O O O O Si Si Si O Si Si O Si O O O O Si O Si O O O O O Si Si O O O Si Si O O O Si O O Si O O O O O O O O O O Hf O Hf Hf Hf O O Hf O O O O O O Hf Hf O Hf Hf O O Hf Hf O O Hf Hf Hf O O O Hf O Hf O Hf Hf O O O O O Hf O O Hf O O O O O O O O O O Hf O O O O O Hf O O Hf O O O Hf O O O Ho O Ho Ho Ba Ho Ho O O O O O Ho Ba O O", "tags": "0111111110000101010111011111001000110011111001111100000000010000100101112111222211211221122121221212212121112212111211221111212112112221212222211111111111111111111", "positions_angstrom": [[6.223, 4.49, 6.867], [6.406, 4.213, 9.975], [8.626, 2.46, 11.018], [4.541, 6.658, 10.343], [10.414, 0.534, 13.875], [1.232, 5.727, 11.031], [0.895, 5.127, 9.553], [0.327, 9.469, 13.476], [0.22, 5.381, 12.182], [4.187, 0.811, 6.217], [7.568, 8.087, 6.319], [6.368, 3.982, 8.395], [7.666, 4.291, 6.12], [6.406, 9.244, 12.185], [9.73, 7.758, 7.8], [7.143, 5.608, 16.031], [4.166, 2.169, 8.411], [9.773, 4.164, 16.024], [9.373, 4.705, 8.054], [8.952, 2.086, 12.531], [3.231, 1.047, 13.099], [3.665, 0.161, 11.875], [4.89, 8.663, 6.672], [1.885, 9.093, 13.637], [9.088, 1.517, 14.108], [7.001, 5.712, 10.173], [6.642, 7.862, 11.359], [6.964, 10.377, 11.182], [3.679, 10.112, 8.51], [10.27, 10.38, 7.527], [7.473, 0.119, 9.66], [9.988, 9.17, 8.541], [6.169, 7.696, 7.128], [6.127, 0.39, 8.692], [6.111, 7.056, 10.095], [4.203, 5.34, 11.288], [9.416, 6.224, 5.77], [9.2, 7.764, 6.265], [9.861, 3.326, 10.447], [4.732, 5.676, 12.771], [7.062, 8.949, 13.565], [10.579, 9.289, 11.789], [1.293, 8.879, 10.771], [8.571, 9.499, 9.218], [10.389, 3.931, 9.066], [4.762, 9.46, 12.284], [8.424, 1.407, 9.811], [7.266, 3.315, 10.97], [1.686, 7.309, 11.001], [7.77, 0.905, 14.691], [9.216, 4.729, 6.424], [3.746, 9.859, 6.89], [6.428, 7.874, 8.751], [5.076, 3.48, 6.262], [2.205, 9.547, 6.35], [0.645, 10.102, 6.194], [0.906, 2.618, 6.525], [0.977, 9.071, 9.161], [0.717, 1.18, 5.722], [4.91, 4.094, 10.569], [3.995, 2.358, 6.791], [5.842, 6.102, 6.829], [2.51, 2.918, 6.399], [4.596, 0.791, 9.173], [4.423, 1.032, 10.733], [0.59, 2.769, 8.145], [10.373, 3.712, 5.848], [2.562, 9.809, 11.065], [10.183, 8.895, 5.499], [3.376, 6.165, 14.952], [8.252, 4.568, 16.782], [2.646, 4.972, 11.439], [10.474, 4.817, 22.441], [7.166, 0.977, 18.577], [8.566, 5.006, 18.986], [3.501, 6.324, 18.447], [1.725, 0.682, 22.734], [6.974, 8.59, 23.831], [3.47, 3.344, 23.833], [6.974, 10.064, 22.442], [5.185, 6.18, 20.531], [10.556, 1.907, 20.128], [6.974, 2.092, 22.248], [1.73, 0.88, 20.704], [3.86, 3.105, 14.852], [5.222, 2.047, 24.206], [1.724, 2.052, 24.206], [5.268, 1.261, 20.433], [7.205, 2.146, 20.129], [10.474, 3.346, 23.834], [3.475, 10.067, 22.448], [10.522, 7.53, 20.076], [6.971, 3.342, 23.833], [3.706, 8.926, 18.337], [1.724, 7.3, 24.207], [10.477, 8.595, 23.835], [5.246, 10.358, 18.698], [3.474, 2.094, 22.248], [5.35, 0.208, 16.709], [5.224, 0.68, 22.733], [5.222, 5.929, 22.727], [8.746, 10.009, 18.636], [6.977, 7.34, 22.244], [5.166, 8.831, 20.383], [8.72, 2.047, 24.204], [1.701, 9.899, 18.038], [7.018, 6.314, 18.616], [3.273, 2.137, 20.104], [8.725, 7.297, 24.2], [1.723, 5.934, 22.73], [6.889, 7.722, 20.105], [1.72, 4.494, 24.26], [7.695, 7.099, 15.898], [1.508, 3.274, 19.934], [3.839, 3.729, 18.959], [5.222, 4.488, 24.254], [4.758, 4.777, 14.69], [1.705, 6.185, 20.512], [10.48, 2.096, 22.25], [3.475, 8.593, 23.833], [9.641, 2.879, 14.939], [8.712, 6.108, 20.63], [10.249, 6.125, 18.52], [8.767, 0.838, 20.619], [8.722, 4.49, 24.256], [8.694, 8.647, 20.231], [10.476, 10.067, 22.446], [6.812, 8.975, 18.442], [10.523, 0.714, 18.542], [6.973, 4.814, 22.441], [3.438, 7.688, 20.1], [3.339, 0.836, 18.669], [5.225, 7.295, 24.2], [3.473, 7.344, 22.246], [10.485, 7.346, 22.247], [9.04, 3.28, 19.845], [8.723, 5.929, 22.729], [10.382, 8.709, 18.41], [3.471, 4.816, 22.445], [8.724, 0.679, 22.733], [5.226, 9.737, 24.258], [8.723, 9.739, 24.259], [1.726, 9.742, 24.263], [5.212, 5.142, 18.78], [4.438, 8.86, 15.01], [1.74, 8.709, 20.053], [5.575, 5.392, 16.637], [6.975, 9.579, 15.661], [2.051, 0.345, 16.369], [3.755, 0.698, 15.314], [3.626, 7.617, 16.631], [1.47, 3.272, 13.496], [10.02, 7.7, 16.384], [3.519, 7.816, 13.462], [6.676, 3.863, 19.27], [10.79, 3.831, 17.208], [10.108, 5.515, 15.228], [6.822, 4.968, 14.559], [1.644, 8.172, 16.746], [1.712, 4.888, 18.636], [8.587, 6.522, 13.139], [9.937, 8.409, 14.274], [8.815, 9.568, 16.698]]}, "notes_on_the_results": {"known_limit": "Where our DFT code holds a lanthanide's 4f shell in the core, it uses pslibrary's PAW files with an added f projector. That projector was set by agreement with VASP, so a repeat in VASP isn't wholly independent. "}, "run_times": ["melt and quench of 2 cells with the learned potential PET-MAD, 64 runs (163 atoms): 2,783 to 5,676 s each on 4 vCPUs (AMD EPYC, Intel Xeon).", "r²SCAN relaxation in our DFT code, 128 runs (163 atoms): 131 to 1,271 s each on 16 vCPUs (AMD EPYC, Intel Xeon).", "HSE06 single point in our DFT code, 4 runs (163 atoms): 660 to 1,453 s each on 16 vCPUs (Intel Xeon)."]}